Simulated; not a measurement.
{"subject": "A step of wet etching: the Ge–H bond of Ge(GeH₃)₂(OH)–H, attacked in water by OH⁻, with 3 further water molecules", "context": "The cluster is a free molecule that stands for one site of germanium, with no lattice to hold it. The etchant is met in TMAH, KOH and ammonia baths. Clusters and etchants are crossed systematically, so this needn't be a workable etch, and one step's rate isn't a film's etch rate.", "cluster_smiles": "[OH][Ge:1]([GeH3])([GeH3])[H:2]", "etchant_smiles": "[OH-:3]", "numbered_atoms": "1 is the centre, 2 leaves it, and 3 or an atom like it attacks. Protons on N, O, S and halogens are free to move, so the names are of the starting forms.", "total_charge": -1, "method": {"search": "A learned potential (OrbMol-v2), with a correction for the solvent that we fitted to DFT, searched at random for the complexes, intermediates and saddles, with protons passing directly or by way of the other molecules. It kept only paths on which the named etchant breaks the named bond, though a water may bind the centre too, and which leave the cluster's other bonds whole. So an attack by another of the molecules, on another bond or on a capping group may be faster. Most of that search ran on a quicker network that we taught to copy the potential, which then refined the lowest. All structures are closed shells, so no path by way of radicals, or of the solid's own electrons and holes, was searched.", "structures_and_vibrations": "B3LYP-D4 in PySCF, in a C-PCM continuum of water with SMD's radii (but at least 2 Å for metals), then converged the lowest candidates, followed each saddle downhill to both its ends by relaxations in short steps, and gave the vibrations, by differences of its forces. Its basis is def2-SVP on H to F, and def2-TZVP on heavier atoms without the main groups' f functions, with diffuse functions on N, chalcogens and halogens. Every structure, vibration and energy here is from DFT or beyond. ", "energies": "Final energies are single points by PySCF, in the def2-TZVPD basis with density fitting, in SMD's continuum of water at 25 °C, with SMD18's radii for Br and I and at least 2 Å for each metal. Elements past Kr have def2's scalar-relativistic core potentials, and there is no other relativity, no spin–orbit coupling and no counterpoise correction. The second continuum is C-PCM, with 1.2 times the van der Waals radii (1.32 Å for H, and at least 2.4 Å for metals) and no surface tensions. The values in a vacuum are on the same structures. There most ions with two or more negative charges don't bind their last electrons, which only the basis holds in. CCSD(T) is a composite estimate of its basis limit in a vacuum, with ωB97M-V's solvation energy added: Hartree–Fock in quadruple zeta, MP2's correlation extrapolated from triple and quadruple zeta (both by PySCF), and Psi4's DLPNO-CCSD(T) less its local MP2 in triple zeta, with its normal cut-offs, but for a tight one on pairs and looser ones on triples. The bases are jun-cc-pV(n+d)Z for H, B to F and Al to Cl, cc-pwCVnZ for the d block, and aug-cc-pwCVnZ less its highest diffuse shell for the heavier p block, with core potentials from Cu on. The d block's outer cores and the heavier p block's d shells are correlated, and other cores are frozen. On 14 small reactions of ours, the local approximation was 0.014 eV (0.6% of their mean size) from canonical CCSD(T) on average, and at most 0.04 eV (3%), and bound every complex a little too weakly.", "charges_and_bond_orders": "Charges, Wiberg's bond orders (both in intrinsic atomic orbitals) and frontier levels are ωB97M-V's in SMD. Atoms are numbered by their lines in that point's own structure, and angles are in degrees.", "free_energies": "A free energy adds to each method's energy the zero-point and thermal terms of a rigid rotor and harmonic oscillator, with Grimme's free-rotor entropy for soft modes, at 1 mol/L. Each state is the lowest arrangement that was found for it, with no symmetry number or entropy of conformers, so values are for one bond. Changes of conformer and of hydrogen bonds, the moves of protons away from an intermediate's centre or within the reactants' and products' complexes, and a metal's uptake of water are all taken to be fast.", "barriers_and_rates": "The barrier is the largest rise in free energy along the path, from the separate reactants, their complex, or any intermediate that is reached before that rise's top. B3LYP-D4, with estimated thermal terms, judges which minima off the path are so reached. But where such a minimum seemed deep enough to raise the barrier, and its way in lay within about 30 kJ/mol of that top, ωB97M-V at 25 °C settles it for all methods. Every method's barrier is along the path that is lowest by ωB97M-V, which needn't be its own lowest. Rates are Eyring's, with no tunnelling or recrossing. The continuum is that of pure water at 25 °C at every temperature, which is a rough stand-in for a hot or concentrated bath, and its own entropy is counted in the energy. Bringing molecules together costs a gas's entropy here, so a barrier from the separate reactants probably grows too fast with temperature, by roughly 15 kJ/mol in 100 K, and these rates give no reliable activation energy."}, "known_errors": "These calculations missed their check against measurements, in every method. On 31 measured rates of molecules in water, ωB97M-V's barriers are 13 kJ/mol (17%) off on average, which is over a hundredfold in rate. It orders 49 of 53 clearly different pairs of molecules' rates rightly, but its differences are about as far off as the measured ones are large. Against 19 etch rates of Si, Ge and their compounds, each taken as one site's barrier, it's 27 kJ/mol (30%) off, and orders only 16 of 21 clear pairs rightly, so it doesn't predict selectivities. Its 22 activation energies are 30 kJ/mol (51%) too low on average. No molecule tested an oxidation, fluoride's attack on Si, or any bond of Si or Ge but Si–O, and nothing tested HfO₂, ZrO₂, a low-k film or any III–V compound but AlN. For bonds of Ge, ωB97M-V rightly makes SiGe slower than Si in TMAH, but with a barrier 40 kJ/mol (46%) too high. That of Ge in H₂O₂ is 57 (83%) too high, which wrongly makes it slower than Si there, though it really etches far faster. Water's own path also runs in such a bath, so a barrier above water's doesn't mean that this etchant slows the step. In our own tests, three new searches in place of the one, with an earlier and less thorough way of following them up, moved 102 barriers by 4 kJ/mol (6%) on average, 13 of them by over 10, and by at most 26. Converging and vibrating the structures again in a triple-zeta basis on every atom moved 21 smaller cases' barriers by 1.2 kJ/mol (1.4%) on average, and by at most 4. The forces leave out the grid's response. Adding it, on a finer grid, moved 34 structures' free energies by 0.3 kJ/mol on average (0.4% of a typical barrier), and by at most 3.", "separate_reactants": {"about": "The zero of every level is the cluster alone at 1 mol/L, and the etchant together with its waters at 1 mol/L, each in the continuum.", "cluster": {"centre": "Ge2", "centre's_charge": 0.59, "centre's_neighbours": [{"atoms": "Ge2–H6", "group": "H, which leaves", "length_ang": 1.544, "bond_order": 0.95, "charge": -0.09}, {"atoms": "Ge2–O1", "group": "OH", "length_ang": 1.845, "bond_order": 0.73, "charge": -0.89, "hydrogen_bonds_accepted": 0, "angle_from_the_leaving_atom": 101}, {"atoms": "Ge2–Ge3", "group": "GeH₃", "length_ang": 2.444, "bond_order": 0.96, "charge": 0.25, "angle_from_the_leaving_atom": 112}, {"atoms": "Ge2–Ge4", "group": "GeH₃", "length_ang": 2.443, "bond_order": 0.96, "charge": 0.25, "angle_from_the_leaving_atom": 112}], "highest_filled_eV": -9.004, "lowest_empty_eV": 1.026}, "etchant_with_its_waters": {"molecules": "OH⁻ + 3 H₂O", "highest_filled_eV": -9.85}}, "mechanism": "associative: the centre takes a new group, and the bond breaks afterwards", "lowest_path_found": [{"point": "the reactants' complex", "molecules": "Ge₃H₇O⁻ + 4 H₂O", "free_energy_at_25_C_kJ_per_mol": {"ωB97M-V": 15.3, "PBE0-D3(BJ)": 10.3, "r²SCAN-D4": 6.9, "LC-ωPBE-D3(BJ)": 16.4, "ωB97M-V in C-PCM": 10.4}, "energy_without_thermal_terms_by_ωB97M-V_kJ_per_mol": -49.5, "centre": "Ge2", "centre's_charge": 0.58, "centre's_neighbours": [{"atoms": "Ge2–H5", "group": "H, which leaves", "length_ang": 1.557, "bond_order": 0.91, "charge": -0.12}, {"atoms": "Ge2–O1", "group": "O", "length_ang": 1.785, "bond_order": 0.87, "charge": -0.96, "hydrogen_bonds_accepted": 3, "angle_from_the_leaving_atom": 109}, {"atoms": "Ge2–Ge3", "group": "GeH₃", "length_ang": 2.448, "bond_order": 0.94, "charge": 0.21, "angle_from_the_leaving_atom": 109}, {"atoms": "Ge2–Ge4", "group": "GeH₃", "length_ang": 2.449, "bond_order": 0.94, "charge": 0.22, "angle_from_the_leaving_atom": 109}], "imaginary_modes_counted_as_real_per_cm": ["3i"]}, {"point": "saddle 1", "what": "Between the two ends of its descents, Ge2–O7 forms and H19 moves from O7 to O6.", "unstable_mode_per_cm": "865i", "that_mode_mostly_changes": ["O6–H19", "O7–H19"], "free_energy_at_25_C_kJ_per_mol": {"ωB97M-V": 37.5, "PBE0-D3(BJ)": 39.6, "r²SCAN-D4": 32.4, "LC-ωPBE-D3(BJ)": 41.5, "ωB97M-V in C-PCM": 30.3}, "energy_without_thermal_terms_by_ωB97M-V_kJ_per_mol": -18.0, "centre": "Ge2", "centre's_charge": 0.57, "centre's_neighbours": [{"atoms": "Ge2–H5", "group": "H, which leaves", "length_ang": 1.539, "bond_order": 0.94, "charge": -0.09}, {"atoms": "Ge2–O1", "group": "OH", "length_ang": 1.881, "bond_order": 0.65, "charge": -0.93, "hydrogen_bonds_accepted": 0, "angle_from_the_leaving_atom": 97}, {"atoms": "Ge2–Ge3", "group": "GeH₃", "length_ang": 2.436, "bond_order": 0.96, "charge": 0.25, "angle_from_the_leaving_atom": 115}, {"atoms": "Ge2–Ge4", "group": "GeH₃", "length_ang": 2.44, "bond_order": 0.96, "charge": 0.25, "angle_from_the_leaving_atom": 115}, {"atoms": "Ge2–O7", "group": "OH₂", "length_ang": 2.713, "bond_order": 0.12, "charge": -0.85, "hydrogen_bonds_accepted": 1, "angle_from_the_leaving_atom": 77}], "other_changing_bonds": [{"atoms": "O6–H19", "length_ang": 1.234, "bond_order": 0.42}, {"atoms": "O7–H19", "length_ang": 1.195, "bond_order": 0.45}]}, {"point": "intermediate 1", "what": "an adduct", "molecules": "Ge₃H₉O₂⁻ + 3 H₂O", "free_energy_at_25_C_kJ_per_mol": {"ωB97M-V": 28.1, "PBE0-D3(BJ)": 32.8, "r²SCAN-D4": 28.3, "LC-ωPBE-D3(BJ)": 33.0, "ωB97M-V in C-PCM": 25.2}, "energy_without_thermal_terms_by_ωB97M-V_kJ_per_mol": -35.6, "centre": "Ge2", "centre's_charge": 0.58, "centre's_neighbours": [{"atoms": "Ge2–H5", "group": "H, which leaves", "length_ang": 1.54, "bond_order": 0.93, "charge": -0.11}, {"atoms": "Ge2–O1", "group": "OH", "length_ang": 2.128, "bond_order": 0.37, "charge": -0.87, "hydrogen_bonds_accepted": 2, "angle_from_the_leaving_atom": 84}, {"atoms": "Ge2–Ge3", "group": "GeH₃", "length_ang": 2.438, "bond_order": 0.96, "charge": 0.24, "angle_from_the_leaving_atom": 120}, {"atoms": "Ge2–Ge4", "group": "GeH₃", "length_ang": 2.439, "bond_order": 0.95, "charge": 0.23, "angle_from_the_leaving_atom": 120}, {"atoms": "Ge2–O6", "group": "OH", "length_ang": 2.025, "bond_order": 0.46, "charge": -0.92, "hydrogen_bonds_accepted": 1, "angle_from_the_leaving_atom": 88}]}, {"point": "held point 1", "what": "No lower saddle was found for this part, in which Ge2–H5 breaks. In its place this is the structure relaxed with Ge2–H5 held apart, from which DFT falls to the bonded side when it's let go.", "force_left_on_that_bond_eV_per_ang": 0.01, "free_energy_at_25_C_kJ_per_mol": {"ωB97M-V": 98.5, "PBE0-D3(BJ)": 100.0, "r²SCAN-D4": 93.5, "LC-ωPBE-D3(BJ)": 107.9, "ωB97M-V in C-PCM": 93.9}, "energy_without_thermal_terms_by_ωB97M-V_kJ_per_mol": 36.6, "centre": "Ge2", "centre's_charge": 0.92, "centre's_neighbours": [{"atoms": "Ge2–H5", "group": "H, which leaves", "length_ang": 3.11, "bond_order": 0.04, "charge": -0.58}, {"atoms": "Ge2–O1", "group": "OH", "length_ang": 1.838, "bond_order": 0.73, "charge": -0.9, "hydrogen_bonds_accepted": 0, "angle_from_the_leaving_atom": 175}, {"atoms": "Ge2–Ge3", "group": "GeH₃", "length_ang": 2.45, "bond_order": 0.92, "charge": 0.23, "angle_from_the_leaving_atom": 70}, {"atoms": "Ge2–Ge4", "group": "GeH₃", "length_ang": 2.446, "bond_order": 0.93, "charge": 0.24, "angle_from_the_leaving_atom": 74}, {"atoms": "Ge2–O7", "group": "OH", "length_ang": 1.822, "bond_order": 0.74, "charge": -0.92, "hydrogen_bonds_accepted": 0, "angle_from_the_leaving_atom": 86}]}, {"point": "intermediate 2", "what": "an intermediate with the bond broken and a new group on the centre", "molecules": "Ge₃H₈O₂ + H⁻ + 3 H₂O", "free_energy_at_25_C_kJ_per_mol": {"ωB97M-V": 90.1, "PBE0-D3(BJ)": 88.7, "r²SCAN-D4": 80.9, "LC-ωPBE-D3(BJ)": 97.4, "ωB97M-V in C-PCM": 79.9}, "energy_without_thermal_terms_by_ωB97M-V_kJ_per_mol": 27.6, "centre": "Ge2", "centre's_charge": 0.89, "centre's_neighbours": [{"atoms": "Ge2–H5", "group": "H, which leaves", "length_ang": 3.454, "bond_order": 0, "charge": -0.62}, {"atoms": "Ge2–O1", "group": "OH", "length_ang": 1.821, "bond_order": 0.76, "charge": -0.87, "hydrogen_bonds_accepted": 1, "angle_from_the_leaving_atom": 41}, {"atoms": "Ge2–Ge3", "group": "GeH₃", "length_ang": 2.448, "bond_order": 0.93, "charge": 0.25, "angle_from_the_leaving_atom": 81}, {"atoms": "Ge2–Ge4", "group": "GeH₃", "length_ang": 2.439, "bond_order": 0.95, "charge": 0.28, "angle_from_the_leaving_atom": 148}, {"atoms": "Ge2–O6", "group": "OH", "length_ang": 1.835, "bond_order": 0.73, "charge": -0.87, "hydrogen_bonds_accepted": 1, "angle_from_the_leaving_atom": 86}]}, {"point": "saddle 2", "what": "Between the two ends of its descents, H10 moves from O1 to H5.", "unstable_mode_per_cm": "1208i", "that_mode_mostly_changes": ["H5–H10", "O1–H10"], "free_energy_at_25_C_kJ_per_mol": {"ωB97M-V": 91.5, "PBE0-D3(BJ)": 87.0, "r²SCAN-D4": 74.9, "LC-ωPBE-D3(BJ)": 98.2, "ωB97M-V in C-PCM": 81.3}, "energy_without_thermal_terms_by_ωB97M-V_kJ_per_mol": 36.2, "centre": "Ge2", "centre's_charge": 0.89, "centre's_neighbours": [{"atoms": "Ge2–H5", "group": "H, which leaves", "length_ang": 3.379, "bond_order": 0, "charge": -0.49}, {"atoms": "Ge2–O1", "group": "OH", "length_ang": 1.797, "bond_order": 0.82, "charge": -0.92, "hydrogen_bonds_accepted": 1, "angle_from_the_leaving_atom": 38}, {"atoms": "Ge2–Ge3", "group": "GeH₃", "length_ang": 2.449, "bond_order": 0.92, "charge": 0.24, "angle_from_the_leaving_atom": 84}, {"atoms": "Ge2–Ge4", "group": "GeH₃", "length_ang": 2.442, "bond_order": 0.95, "charge": 0.26, "angle_from_the_leaving_atom": 147}, {"atoms": "Ge2–O6", "group": "OH", "length_ang": 1.845, "bond_order": 0.7, "charge": -0.87, "hydrogen_bonds_accepted": 1, "angle_from_the_leaving_atom": 89}], "other_changing_bonds": [{"atoms": "O1–H10", "length_ang": 1.167, "bond_order": 0.47}, {"atoms": "H5–H10", "length_ang": 1.096, "bond_order": 0.44}]}, {"point": "the products' complex", "molecules": "Ge₃H₇O₂⁻ + H₂ + 3 H₂O", "free_energy_at_25_C_kJ_per_mol": {"ωB97M-V": -9.4, "PBE0-D3(BJ)": -3.1, "r²SCAN-D4": -16.7, "LC-ωPBE-D3(BJ)": -5.3, "ωB97M-V in C-PCM": -12.3}, "energy_without_thermal_terms_by_ωB97M-V_kJ_per_mol": -38.2, "centre": "Ge2", "centre's_charge": 0.93, "centre's_neighbours": [{"atoms": "Ge2–H5", "group": "H₂, which leaves", "length_ang": 3.324, "bond_order": 0, "charge": -0.01}, {"atoms": "Ge2–O1", "group": "OH", "length_ang": 1.854, "bond_order": 0.69, "charge": -0.91, "hydrogen_bonds_accepted": 0}, {"atoms": "Ge2–Ge3", "group": "GeH₃", "length_ang": 2.449, "bond_order": 0.92, "charge": 0.22}, {"atoms": "Ge2–Ge4", "group": "GeH₃", "length_ang": 2.453, "bond_order": 0.91, "charge": 0.2}, {"atoms": "Ge2–O6", "group": "O", "length_ang": 1.763, "bond_order": 0.91, "charge": -0.96, "hydrogen_bonds_accepted": 3}], "imaginary_modes_counted_as_real_per_cm": ["13i"]}], "barrier": {"at_25_C_kJ_per_mol": {"ωB97M-V": 98.5, "PBE0-D3(BJ)": 100.0, "r²SCAN-D4": 93.5, "LC-ωPBE-D3(BJ)": 107.9, "ωB97M-V in C-PCM": 93.9}, "range_over_the_methods_kJ_per_mol": 14.4, "that_range_as_percent_of_ωB97M-V's_barrier": 15, "by_ωB97M-V_it_runs": "from the separate reactants to held point 1", "its_parts_by_ωB97M-V_kJ_per_mol": {"energy_in_a_vacuum": -11.5, "the_continuum": 48.1, "zero_point_energy": 4.2, "thermal_enthalpy": -2.9, "minus_T_times_entropy": 60.5}, "the_same_rise_by_the_structures'_B3LYP-D4_kJ_per_mol": 118.0}, "rates": [{"celsius": 25, "barrier_by_ωB97M-V_kJ_per_mol": 98.5, "log10_of_the_rate_per_second_with_1_mol_per_L_of_etchant": {"ωB97M-V": -4.5, "PBE0-D3(BJ)": -4.7, "r²SCAN-D4": -3.6, "LC-ωPBE-D3(BJ)": -6.1, "ωB97M-V in C-PCM": -3.7}, "log10_of_the_dilute_rate_constant_from_the_separate_reactants_by_ωB97M-V_L_per_mol_s": -4.5}, {"celsius": 80, "barrier_by_ωB97M-V_kJ_per_mol": 109.2, "log10_of_the_rate_per_second_with_1_mol_per_L_of_etchant": {"ωB97M-V": -3.3, "PBE0-D3(BJ)": -3.5, "r²SCAN-D4": -2.6, "LC-ωPBE-D3(BJ)": -4.7, "ωB97M-V in C-PCM": -2.6}}], "another_path": {"mechanism": "associative: the centre takes a new group, and the bond breaks afterwards", "points": ["the reactants' complex", "saddle 1", "intermediate 1", {"point": "saddle 3", "what": "Between the two ends of its descents, Ge2–H5 breaks, H10 moves from O1 to O9 and H23 moves from O9 to H5.", "unstable_mode_per_cm": "1287i", "that_mode_mostly_changes": ["O9–H23", "H5–H23"], "free_energy_at_25_C_kJ_per_mol": {"ωB97M-V": 106.7, "PBE0-D3(BJ)": 103.2, "r²SCAN-D4": 91.4, "LC-ωPBE-D3(BJ)": 113.5, "ωB97M-V in C-PCM": 100.3}, "energy_without_thermal_terms_by_ωB97M-V_kJ_per_mol": 48.9, "centre": "Ge2", "centre's_charge": 0.86, "centre's_neighbours": [{"atoms": "Ge2–H5", "group": "H₂, which leaves", "length_ang": 2.361, "bond_order": 0.15, "charge": -0.39}, {"atoms": "Ge2–O1", "group": "OH", "length_ang": 1.837, "bond_order": 0.71, "charge": -0.87, "hydrogen_bonds_accepted": 1, "angle_from_the_leaving_atom": 84}, {"atoms": "Ge2–Ge3", "group": "GeH₃", "length_ang": 2.437, "bond_order": 0.94, "charge": 0.25, "angle_from_the_leaving_atom": 77}, {"atoms": "Ge2–Ge4", "group": "GeH₃", "length_ang": 2.439, "bond_order": 0.93, "charge": 0.26, "angle_from_the_leaving_atom": 77}, {"atoms": "Ge2–O6", "group": "OH", "length_ang": 1.878, "bond_order": 0.64, "charge": -0.87, "hydrogen_bonds_accepted": 1, "angle_from_the_leaving_atom": 177}], "other_changing_bonds": [{"atoms": "H5–H23", "length_ang": 1.035, "bond_order": 0.48}, {"atoms": "O9–H23", "length_ang": 1.223, "bond_order": 0.42}]}, "the products' complex"], "barrier_at_25_C_kJ_per_mol": {"ωB97M-V": 106.7, "PBE0-D3(BJ)": 103.2, "r²SCAN-D4": 91.4, "LC-ωPBE-D3(BJ)": 113.5, "ωB97M-V in C-PCM": 100.3}}, "net_reaction": {"about": "That bond's reaction with the neutral reagent, between separate molecules in the continuum with no explicit water, each at 1 mol/L but for water, which is pure. Against eight measured equilibria, ωB97M-V's net reactions are 28 kJ/mol (109%) too favourable for the four in which HF replaces a borate's OH, and 6 (47%) off on average for the rest.", "smiles": "O + [OH][GeH]([GeH3])[GeH3] >> [H][H] + [OH][Ge]([OH])([GeH3])[GeH3]", "free_energy_at_25_C_kJ_per_mol": {"ωB97M-V": -18.6, "PBE0-D3(BJ)": -11.7, "r²SCAN-D4": -23.2, "LC-ωPBE-D3(BJ)": -14.1, "CCSD(T)": -15.0, "ωB97M-V in C-PCM": -20.7}, "energy_without_thermal_terms_by_ωB97M-V_kJ_per_mol": -5.8}, "other_saddles_or_held_points": {"about": "These are the structures' own B3LYP-D4 energies, with no thermal terms, above the reactants' complex. None is on the paths above.", "list": [{"between": ["the reactants' complex", "intermediate 2"], "is_a_saddle": true, "energy_kJ_per_mol": 124.6, "changing_bonds_ang": ["Ge–H 2.82"]}]}, "starts_in_the_search": 8741, "doubts": ["Some of these results are doubtful; see the notes after them."], "series": ["Ge–H, with OH or GeH₃ on the centre, in which what changes is the number of GeH₃ groups on the centre", "M(OH)–H with two M′H₃ groups, in which what changes is the elements M and M′", "Ge(GeH₃)₂(OH)–H with each etchant"], "structures_ang": {"the separate cluster": ["O 2.057 -0.289 0.924", "Ge 0.764 0.193 -0.300", "Ge -0.419 -1.825 -1.007", "Ge -0.672 1.883 0.724", "H 1.656 -0.690 1.712", "H 1.636 0.779 -1.431", "H -1.472 -1.474 -2.078", "H 0.562 -2.861 -1.594", "H -1.140 -2.458 0.201", "H -1.389 1.284 1.951", "H 0.155 3.101 1.184", "H -1.737 2.357 -0.285"], "the reactants' complex": ["O 0.662 -0.733 -0.397", "Ge -0.423 -0.852 1.015", "Ge -0.263 1.205 2.333", "Ge -2.720 -1.205 0.243", "H 0.015 -2.063 1.890", "O 1.478 -2.997 -1.405", "O 2.594 0.975 -0.058", "O 1.080 2.766 -1.600", "O -0.504 0.568 -2.331", "H 1.168 -2.123 -0.991", "H 1.189 1.475 2.796", "H -1.152 1.146 3.598", "H -0.716 2.424 1.500", "H -2.845 -2.483 -0.618", "H -3.189 -0.015 -0.627", "H -3.711 -1.336 1.423", "H 2.272 -3.239 -0.907", "H 2.598 1.202 0.884", "H 1.852 0.282 -0.156", "H 0.445 2.085 -1.918", "H 1.680 2.244 -1.019", "H -1.437 0.637 -2.078", "H -0.073 0.034 -1.578"], "saddle 1": ["O 1.601 -3.563 0.090", "Ge 0.723 -1.932 0.416", "Ge -1.651 -2.475 0.459", "Ge 1.474 -0.495 -1.406", "H 1.356 -1.646 1.789", "O 1.092 2.247 1.057", "O -0.469 0.390 1.154", "O -0.105 3.574 -0.875", "O -2.185 1.660 -0.506", "H 1.352 -3.922 -0.775", "H -2.419 -1.646 -0.590", "H -1.875 -3.972 0.135", "H -2.271 -2.194 1.844", "H 1.951 -1.383 -2.579", "H 0.346 0.416 -1.924", "H 2.663 0.394 -0.979", "H 1.938 1.895 0.745", "H -0.737 0.266 2.075", "H 0.323 1.286 1.137", "H -0.284 4.464 -0.537", "H 0.399 3.105 -0.133", "H -1.638 1.130 0.134", "H -1.583 2.402 -0.729"], "intermediate 1": ["O 0.200 1.035 -1.433", "Ge -0.029 0.102 0.465", "Ge -1.572 1.863 1.144", "Ge -0.895 -1.903 -0.621", "H 1.493 0.315 0.576", "O 0.041 -0.752 2.300", "O 1.523 -2.956 2.085", "O 1.845 -0.525 -2.818", "O 1.142 3.472 -0.964", "H -0.654 1.091 -1.888", "H -2.499 2.278 -0.021", "H -2.467 1.422 2.326", "H -0.810 3.133 1.594", "H -1.724 -1.566 -1.881", "H -1.797 -2.722 0.333", "H 0.256 -2.838 -1.069", "H -0.849 -1.005 2.588", "H 0.951 -2.135 2.167", "H 1.432 -3.222 1.159", "H 1.678 -1.417 -2.478", "H 1.209 0.059 -2.304", "H 0.770 2.557 -1.150", "H 0.756 3.716 -0.110"], "held point 1": ["O 3.575 -0.313 -0.889", "Ge 1.831 -0.417 -0.318", "Ge 1.402 -2.705 0.446", "Ge 1.646 1.492 1.200", "H -1.015 -0.591 0.923", "O -1.685 -0.726 -1.469", "O 0.972 -0.097 -1.893", "O -2.253 1.495 1.259", "O -3.150 1.708 -1.314", "H 3.832 -1.107 -1.384", "H 2.637 -3.583 0.135", "H 1.158 -2.726 1.966", "H 0.182 -3.300 -0.281", "H 1.243 1.021 2.609", "H 3.007 2.217 1.287", "H 0.591 2.485 0.675", "H -2.243 0.077 -1.562", "H 0.006 -0.301 -1.822", "H -1.450 -0.725 -0.485", "H -1.573 2.166 1.433", "H -1.720 0.628 1.147", "H -2.882 1.704 -0.358", "H -4.113 1.599 -1.304"], "intermediate 2": ["O 0.603 0.983 0.836", "Ge 0.534 -0.621 -0.023", "Ge 0.779 -2.429 1.609", "Ge 2.053 -0.467 -1.926", "H -0.927 0.920 2.701", "O -1.156 -0.714 -0.730", "O -2.721 -0.262 1.488", "O -1.430 1.447 -2.450", "O 0.195 3.081 -0.815", "H -0.034 0.978 1.651", "H -0.522 -2.605 2.414", "H 1.096 -3.749 0.876", "H 1.936 -2.108 2.575", "H 1.595 -1.437 -3.030", "H 2.065 0.971 -2.476", "H 3.475 -0.850 -1.475", "H -1.808 -0.618 0.011", "H -2.894 -1.070 1.994", "H -1.995 0.219 2.019", "H -1.395 0.646 -1.877", "H -0.874 2.092 -1.961", "H 1.052 3.258 -1.231", "H 0.371 2.335 -0.180"], "saddle 2": ["O 0.555 0.993 0.851", "Ge 0.536 -0.583 -0.013", "Ge 0.793 -2.422 1.584", "Ge 2.060 -0.469 -1.918", "H -0.859 1.015 2.617", "O -1.147 -0.732 -0.753", "O -2.733 -0.270 1.494", "O -1.419 1.445 -2.452", "O 0.183 3.064 -0.783", "H -0.170 1.002 1.766", "H -0.455 -2.541 2.482", "H 0.986 -3.756 0.835", "H 2.025 -2.182 2.481", "H 1.619 -1.458 -3.015", "H 2.083 0.957 -2.501", "H 3.485 -0.842 -1.461", "H -1.808 -0.639 -0.025", "H -2.852 -1.076 2.019", "H -2.016 0.237 1.976", "H -1.386 0.636 -1.891", "H -0.871 2.085 -1.946", "H 1.042 3.228 -1.200", "H 0.349 2.305 -0.147"], "the products' complex": ["O 0.717 1.481 1.953", "Ge 0.687 0.442 0.418", "Ge 1.392 2.050 -1.289", "Ge 2.189 -1.456 0.816", "H 0.042 -1.206 -2.395", "O -0.973 -0.104 0.179", "O -2.285 1.177 -1.703", "O -1.304 -2.709 0.128", "O -2.615 0.170 2.224", "H 0.477 0.954 2.731", "H 2.712 2.743 -0.888", "H 1.615 1.340 -2.639", "H 0.314 3.139 -1.490", "H 2.261 -2.375 -0.421", "H 3.620 -0.964 1.129", "H 1.699 -2.296 2.016", "H -2.625 1.114 2.438", "H -1.780 1.989 -1.861", "H -1.767 0.697 -0.980", "H -1.415 -2.967 1.054", "H -1.165 -1.709 0.157", "H -1.969 0.092 1.454", "H 0.173 -1.601 -3.032"], "saddle 3": ["O -0.473 -1.222 0.528", "Ge 0.074 -0.070 -0.794", "Ge 0.500 2.181 0.034", "Ge 1.435 -1.174 -2.491", "H 2.179 -0.285 0.254", "O -1.619 0.165 -1.572", "O -1.784 0.208 2.427", "O -3.397 1.161 0.297", "O 1.838 -2.028 1.642", "H 0.315 -1.604 1.005", "H 0.596 2.147 1.573", "H -0.618 3.168 -0.370", "H 1.839 2.689 -0.537", "H 0.633 -1.425 -3.789", "H 2.647 -0.282 -2.822", "H 1.939 -2.527 -1.952", "H -1.933 -0.647 -2.001", "H -1.171 0.924 2.654", "H -1.285 -0.341 1.766", "H -2.924 0.895 1.114", "H -2.813 0.813 -0.418", "H 1.935 -1.666 2.536", "H 2.086 -1.077 0.915"]}, "notes_on_the_results": {"doubts": ["The highest point of the climb is held point 1, and no saddle, so the barrier is only a rough one."]}, "run_times": ["search by a learned potential (OrbMol-v2) plus a model of solvation, 4 runs (11 to 23 atoms): 18 to 1,069 s each on 16 vCPUs (AMD EPYC, Intel Xeon).", "convergence of saddles, with the descents to their ends, by B3LYP-D4 in C-PCM water, in PySCF, 5 runs (23 atoms): 528 to 849 s each on 8 vCPUs (AMD EPYC).", "relaxation of the lowest candidates by B3LYP-D4 in C-PCM water, in PySCF, 4 runs (23 atoms): 365 to 568 s each on 8 vCPUs (AMD EPYC, Intel Xeon).", "vibrations by B3LYP-D4 in C-PCM water, in PySCF, 10 runs (12 to 23 atoms): 180 to 1,136 s each on 16 vCPUs (AMD EPYC, Intel Xeon).", "def2-TZVPD single points in PySCF, in four functionals in SMD water, and in ωB97M-V also in C-PCM and a vacuum, 14 runs (2 to 23 atoms): 5 to 968 s each on 4 vCPUs (AMD EPYC, Intel Xeon).", "relaxation of the lowest candidates by B3LYP-D4 in C-PCM water, in PySCF, 5 runs (2 to 13 atoms): 12 to 264 s each on 4 vCPUs (AMD EPYC).", "vibrations by B3LYP-D4 in C-PCM water, in PySCF, 3 runs (2 to 11 atoms): 4 to 101 s each on 4 vCPUs (AMD EPYC).", "search by a learned potential (OrbMol-v2) plus a model of solvation, 2 runs (2 to 3 atoms): 10 to 13 s each on 4 vCPUs (AMD EPYC)."]}